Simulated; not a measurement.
{"material": "amorphous Si₇₉C₂₁ at 2.414 g/cm³", "nominal_atomic_percent": {"C": 21.0, "Si": 79.0}, "how_its_cells_were_made": "Learned potentials (NEPs) cooled 6 melts of about 100 atoms (starting temperature 2800 to 3200 K) at 6.1 to 7.1 K/ps, at the stated density. Of several coolings of each, the amorphous one of lowest energy was annealed by the learned potential PET-MAD. The amorphous ones were 5 from the NEP fitted to PBEsol. VASP, in r²SCAN+rVV10 without spin, then relaxed each glass's atoms at 0 K. Springs hindered gas molecules from forming while it was hot. The density is an input. So fast a quench leaves far more dangling bonds than a real film has, and the composition may really crystallise or unmix.", "remarks": ["Some of these results are doubtful; see the notes after them."], "cell": "Number 5 of 5. One cell's values scatter about the glass's.", "atoms_in_the_cell": {"C": 21, "Si": 79}, "structure": {"method": "A learned potential's quench, last relaxed in r²SCAN+rVV10 by our DFT code.", "cubic_cell_side_angstrom": 11.934, "positions_angstrom": {"C": [[3.85, 4.41, 8.48], [1.7, 5.29, 10.27], [2.88, 11.72, 10.32], [9.26, 2.96, 11.42], [3.47, 3.37, 1.58], [8.79, 3.93, 6.93], [6.0, 0.18, 10.49], [4.47, 1.44, 8.24], [5.66, 7.52, 1.56], [2.8, 2.66, 6.21], [6.58, 3.4, 9.56], [7.52, 10.17, 0.76], [6.46, 3.34, 0.68], [7.61, 5.76, 11.43], [5.86, 3.44, 6.43], [3.96, 2.7, 10.89], [6.28, 8.05, 10.71], [6.53, 5.92, 8.54], [1.63, 2.25, 8.99], [4.38, 9.88, 0.14], [4.62, 5.47, 11.25]], "Si": [[5.38, 1.91, 9.82], [5.47, 0.27, 7.15], [1.07, 10.75, 1.02], [3.42, 5.77, 5.37], [9.45, 0.98, 11.55], [0.2, 4.74, 7.09], [1.84, 4.4, 1.58], [7.58, 3.83, 11.18], [5.42, 7.22, 7.69], [4.21, 11.12, 5.48], [7.7, 8.54, 4.11], [7.35, 11.93, 11.85], [1.72, 10.35, 10.71], [10.24, 4.05, 8.11], [2.71, 1.18, 5.02], [8.11, 9.77, 7.88], [4.25, 3.02, 7.29], [0.3, 0.86, 5.92], [9.08, 5.14, 5.41], [7.33, 4.98, 3.82], [10.22, 0.52, 7.23], [0.55, 3.78, 3.43], [6.05, 9.05, 0.36], [3.46, 10.1, 1.78], [2.79, 0.72, 8.78], [7.18, 6.95, 2.56], [5.23, 8.85, 9.34], [5.31, 4.86, 9.55], [6.85, 8.48, 6.31], [2.76, 7.84, 4.65], [2.71, 3.64, 9.74], [10.55, 0.13, 9.52], [10.96, 8.49, 6.28], [10.49, 1.18, 4.22], [0.38, 4.81, 11.53], [6.63, 1.81, 5.74], [1.51, 11.14, 7.28], [10.66, 3.5, 10.33], [7.46, 10.44, 2.71], [7.05, 4.17, 7.79], [2.96, 9.46, 6.41], [1.2, 2.63, 7.2], [3.35, 6.03, 7.64], [3.89, 7.89, 2.44], [9.56, 10.97, 3.73], [0.25, 1.68, 10.15], [8.94, 7.43, 5.78], [5.91, 6.58, 11.84], [2.42, 3.76, 4.76], [3.39, 8.78, 10.72], [9.65, 10.46, 6.14], [2.97, 6.44, 11.19], [9.84, 3.56, 1.24], [4.69, 3.83, 0.26], [6.62, 1.6, 1.47], [4.36, 11.61, 11.34], [5.64, 1.36, 3.56], [3.25, 1.67, 0.39], [7.53, 6.87, 9.89], [2.14, 6.74, 1.46], [11.92, 7.54, 2.22], [0.12, 10.3, 9.06], [10.76, 5.82, 1.07], [11.46, 8.08, 8.58], [0.91, 1.14, 0.51], [1.19, 6.24, 8.66], [7.71, 3.47, 2.15], [4.06, 3.0, 3.32], [10.92, 9.7, 1.73], [11.39, 2.1, 2.23], [5.36, 4.46, 4.89], [8.95, 2.13, 6.04], [0.36, 7.45, 4.55], [9.28, 8.42, 9.57], [9.07, 9.1, 0.14], [11.42, 5.26, 4.9], [8.7, 6.79, 0.7], [6.3, 10.94, 8.94], [5.13, 11.04, 3.32]]}}, "density": {"method": "It's an input.", "g_per_cm3": 2.41}, "pressure": {"method": "The static pressure at that density, in r²SCAN+rVV10 by our DFT code.", "known_error": "It was within 1.5 GPa of VASP's in 19 films. It depends on the quench, and isn't a prediction of a deposited film's stress.", "gpa": -2.8}, "thermal_conductivity": {"method": "Calculated by the harmonic theory of Allen and Feldman, in r²SCAN+rVV10 without spin, by our plane-wave PAW DFT code. That relaxed the cell's atoms again at its volume, to 0.003 eV/Å, and found its force constants by perturbation theory, at 500 eV and the k-point (¼, ¼, ¼). They were interpolated to 4×4×4 wavevectors. The long-ranged forces of the Born charges are left out in this cell, where the filled and empty levels at that k-point, which may be a defect's, lie within 0.5 eV, and the levels there are smeared by 0.05 eV. A mode's diffusivity sums its couplings to the others by the heat flux, and we gave that sum's delta function a Gaussian's standard deviation of 1.2 meV, which is four spacings of the lower half of the modes. The modes have Bose–Einstein statistics, and the structure is frozen at every temperature. Anharmonicity, the long free paths of sound waves, any electrons' heat and a film's interfaces are left out.", "known_error": "It failed its check, and can read far too low. For 17 films of silicon nitride, silicon and carbon at room temperature, it gave a median 0.7 of the measured value, and 0.4 to 1.0 for eight in ten. It told them apart no better than one constant does. Hydrogenated silicon came out at a third of the measured value, and a bulk diamond-like carbon at under a tenth. Three carbon films read 0.8 to 1.5 at room temperature, and 0.4 to 0.9 at 100 K.", "cautions": ["Some of these results are doubtful; see the notes after them."], "at_300_k_w_per_m_k": 0.749, "along_x_y_and_z_at_300_k_w_per_m_k": [0.781, 0.699, 0.768], "by_temperature_w_per_m_k": {"100 K": 0.398, "150 K": 0.556, "200 K": 0.653, "250 K": 0.712, "300 K": 0.749, "400 K": 0.792, "500 K": 0.814, "600 K": 0.827}, "notes_on_the_results": {"cautions": ["In this cell, halving or doubling the Gaussian changes the value at 100 K by 15%."]}}, "notes_on_the_results": {"remarks": ["1 of the 6 melts ended with crystallites or stacked layers, and is left out."]}, "run_times": ["r²SCAN+rVV10 relaxation, perturbation theory and Allen–Feldman sums in our DFT code (100 atoms): 650 s on 16 vCPUs (AMD EPYC)."]}